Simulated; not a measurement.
{"material": "amorphous SiO₂/largely crystalline HfO₂ with an oxide layer of 75% Ba and 25% Mg", "family": "dipole layers between amorphous silica and largely crystalline hafnia", "design": {"dopant": "Ba", "codopant": "Mg", "share": 25}, "added_cations_1e14_per_cm2": {"Ba": 5.44, "Mg": 1.81}, "method": "Learned potentials made this structure. NEP89 quenched the two films, and PET-MAD relaxed them, and then, with every mass set to 25 u, melted the middle of the stack at 5000 K, held it at 3200 K for 4.5 ps, cooled it to 1400 K in 9 ps and then to 100 K, and relaxed it. r²SCAN at 500 eV (PAW, Γ point, dipole correction) then relaxed it for up to 12 steps, towards 0.12 eV/Å. Atoms tagged 0 stayed where the potentials put them, and those tagged 2 moved as one body. The undoped stacks' and crystalline oxides' values were calculated beforehand in the DFT code, with the same PAW files. A threshold shift is the vacuum step of a blank, which is the same stack with a layer of HfO₂, less this stack's.", "check_against_measurements": "This method missed its check: for six elements, differences between mean shifts were 0.32 V off, where 0.25 was allowed and predicting no change gives 0.44. That supports a large change's direction, and not its size. The other quantities are unchecked. No measured shift was compared for Ba.", "limits": "There is no silicon channel, gate metal or fixed charge, and the layer was put at the interface by hand. The potentials have no explicit long-range electrostatics. PET-MAD's energies favour large dipoles more than r²SCAN's do, so it probably exaggerates differences between layers. The slab's free faces can set its gap. The melt's height is fixed by an assumed volume for each oxide, which the added thickness mostly repeats.", "note": "This is one small glass. Its step scatters from glass to glass by 0.6 to 1.2 V, depending on the layer, so only the mean of many is a prediction. A state's shares are as the DFT code divides it among the atoms, and another division would give other shares.", "zero_of_the_shifts": "The blank only adds HfO₂ to HfO₂, which should shift nothing, yet its vacuum step lies 0.26 ± 0.05 V from that of the stack with no layer, for an unknown cause. So the zero of these shifts is unsure by about that much, and those from the blank were mostly more negative than the measured ones.", "threshold_shift_of_all_cells_V": {"mean": -1.314, "standard_error": 0.082, "cells": 126, "mean_from_the_stack_with_no_layer": -1.048}, "r2SCAN": {"vacuum_step_hafnia_less_silica_eV": -2.242, "slab_gap_eV": 3.15, "highest_filled_state_shares": {"Si": 0.04, "O": 0.95, "Hf": 0.0, "Ba": 0.01, "Mg": 0.0}, "lowest_empty_state_shares": {"Si": 0.0, "O": 0.4, "Hf": 0.6, "Ba": 0.0, "Mg": 0.0}, "threshold_shift_V": 0.823, "largest_force_left_eV_per_angstrom": 0.047, "dopants": {"Ba": {"effective_coordination_number": 5.55, "oxygen_bond_angstrom": 2.71, "share_of_its_oxygens_on_Si": 0.76, "share_of_its_oxygens_on_Hf": 0.36}, "Mg": {"effective_coordination_number": 3.96, "oxygen_bond_angstrom": 1.951, "share_of_its_oxygens_on_Si": 0.62, "share_of_its_oxygens_on_Hf": 0.38}}, "Si_O_Si_bridges": 40, "oxygens_on_one_Si": 16, "O_O_bonds": 0}, "structure_from_the_learned_potentials": {"cell_angstrom": [10.5, 10.5, 29.0], "elements": "Si O O Si Si Si Si O O Si Si O Si O O O O O O Si O O Si O O O O Si O Si O Si O O O O O O Si O O O Si O Si O Si Si O Si O Si Si O O Si O O O O O O O Si O Si O O O O O O O O O Hf Hf Hf O O O Hf O Hf O Hf O Hf Hf Hf O O O Hf O O Hf Hf O O Hf Hf O O O Hf O O Hf O O Hf O O O O O Hf Hf O O Hf O O Hf O O Hf Hf O O O O O O O O O O O Hf O O O Ba O Mg Ba O Mg O Ba Ba O O O O Ba O Ba", "tags": "0001100000110101011101100110010111110111010011111000110111100100101010101212122222122221221121121121212111221112112121221122122221112112112111221111111111111111", "positions_angstrom": [[0.76, 0.581, 5.844], [4.452, 4.374, 8.01], [8.65, 3.185, 6.733], [4.988, 3.925, 11.598], [9.794, 4.572, 10.57], [4.683, 7.5, 6.543], [5.706, 1.906, 5.936], [0.191, 9.733, 6.551], [2.17, 0.05, 5.191], [8.631, 1.666, 6.144], [6.317, 6.234, 10.434], [4.793, 6.744, 10.201], [9.533, 9.768, 7.693], [2.656, 6.038, 14.778], [4.379, 6.017, 5.93], [1.201, 9.684, 11.636], [1.183, 1.844, 6.769], [10.486, 1.264, 10.835], [9.682, 6.06, 11.042], [5.352, 0.008, 17.03], [5.341, 3.475, 5.672], [3.688, 1.394, 9.548], [9.492, 7.466, 14.929], [3.704, 10.429, 7.446], [3.813, 7.754, 7.899], [0.289, 2.586, 13.097], [8.847, 3.714, 14.448], [9.352, 4.511, 7.337], [2.787, 3.875, 6.033], [2.091, 7.438, 14.299], [4.206, 8.718, 5.553], [9.092, 2.884, 13.109], [10.34, 9.872, 9.106], [9.556, 8.727, 16.004], [8.424, 1.428, 13.259], [5.735, 10.347, 9.38], [7.197, 1.58, 5.394], [6.907, 7.034, 11.666], [3.198, 4.376, 9.108], [6.208, 4.605, 10.705], [8.646, 0.603, 7.386], [3.69, 4.046, 10.599], [1.56, 3.396, 6.98], [2.054, 3.38, 8.526], [3.499, 7.173, 9.356], [4.935, 4.528, 13.056], [2.699, 9.052, 11.63], [0.898, 2.424, 11.569], [2.77, 8.312, 10.22], [7.62, 7.162, 7.692], [9.89, 1.242, 5.151], [4.726, 0.668, 8.476], [3.77, 1.314, 11.151], [0.761, 3.844, 10.842], [8.622, 8.436, 7.689], [10.413, 10.116, 10.707], [7.179, 6.641, 9.137], [2.402, 1.907, 11.803], [5.068, 2.212, 11.656], [9.582, 4.357, 8.933], [0.354, 4.46, 6.702], [3.793, 10.269, 11.757], [4.675, 0.869, 5.217], [4.265, 4.461, 6.386], [9.138, 9.455, 11.381], [3.661, 10.243, 5.821], [2.558, 5.874, 9.153], [8.454, 5.859, 7.108], [0.454, 7.48, 14.096], [5.608, 1.663, 7.553], [8.846, 3.545, 11.582], [6.298, 7.531, 6.805], [2.444, 1.254, 19.404], [6.485, 1.711, 23.847], [6.137, 6.983, 18.929], [5.047, 1.71, 22.321], [0.672, 1.266, 18.275], [10.302, 5.205, 22.317], [6.159, 10.459, 22.034], [8.93, 5.204, 23.785], [3.633, 6.965, 21.842], [10.297, 1.709, 22.318], [2.349, 8.667, 15.364], [5.044, 8.711, 22.327], [3.631, 10.463, 21.839], [7.632, 10.458, 23.419], [8.891, 3.45, 21.834], [1.054, 6.822, 19.697], [7.635, 6.957, 23.419], [7.635, 3.454, 23.417], [9.349, 6.071, 15.731], [8.732, 6.913, 18.144], [3.674, 8.715, 23.799], [9.355, 3.591, 19.528], [5.056, 5.062, 20.272], [8.885, 6.96, 21.835], [4.206, 6.885, 19.633], [4.142, 0.083, 19.658], [1.233, 8.71, 23.846], [6.564, 3.795, 17.278], [2.382, 6.96, 23.424], [5.963, 3.561, 19.161], [6.168, 3.458, 22.026], [6.032, 0.255, 18.566], [9.931, 1.604, 20.125], [2.815, 3.373, 19.743], [0.918, 3.457, 22.026], [6.49, 5.206, 23.847], [8.077, 0.421, 19.783], [1.008, 9.804, 17.886], [10.179, 5.342, 20.242], [2.384, 3.457, 23.42], [4.055, 3.528, 18.284], [2.565, 8.188, 19.518], [0.911, 6.959, 22.033], [9.154, 0.304, 18.096], [0.909, 10.46, 22.033], [7.958, 5.34, 17.055], [2.38, 10.461, 23.423], [8.926, 8.709, 23.79], [7.671, 4.907, 19.419], [2.469, 8.458, 17.362], [3.675, 1.71, 23.795], [3.64, 3.456, 21.838], [7.829, 6.95, 19.904], [6.16, 6.96, 22.036], [1.238, 5.207, 23.846], [10.296, 8.71, 22.319], [5.051, 5.207, 22.322], [0.966, 3.294, 18.901], [7.556, 2.341, 19.555], [4.91, 8.778, 20.294], [8.881, 10.46, 21.832], [0.823, 7.227, 17.759], [0.615, 1.696, 16.385], [6.486, 8.709, 23.849], [2.536, 5.456, 19.806], [7.968, 8.941, 19.485], [1.233, 1.713, 23.848], [4.882, 1.896, 20.242], [9.714, 8.763, 18.048], [5.964, 9.227, 16.279], [3.679, 5.208, 23.791], [8.925, 1.704, 23.792], [5.746, 7.314, 13.802], [2.829, 8.046, 12.909], [8.776, 7.536, 11.883], [4.608, 4.041, 15.62], [5.366, 1.343, 16.169], [5.768, 7.545, 17.123], [10.327, 8.391, 20.129], [0.635, 4.238, 15.639], [7.455, 1.031, 10.716], [3.92, 7.072, 17.603], [9.244, 3.779, 17.539], [8.402, 7.75, 13.813], [6.454, 6.144, 16.01], [7.919, 1.781, 16.028], [3.834, 10.059, 17.657], [0.321, 0.009, 14.361]]}, "structure_after_r2SCAN": {"cell_angstrom": [10.5, 10.5, 29.0], "elements": "Si O O Si Si Si Si O O Si Si O Si O O O O O O Si O O Si O O O O Si O Si O Si O O O O O O Si O O O Si O Si O Si Si O Si O Si Si O O Si O O O O O O O Si O Si O O O O O O O O O Hf Hf Hf O O O Hf O Hf O Hf O Hf Hf Hf O O O Hf O O Hf Hf O O Hf Hf O O O Hf O O Hf O O Hf O O O O O Hf Hf O O Hf O O Hf O O Hf Hf O O O O O O O O O O O Hf O O O Ba O Mg Ba O Mg O Ba Ba O O O O Ba O Ba", "tags": "0001100000110101011101100110010111110111010011111000110111100100101010101212122222122221221121121121212111221112112121221122122221112112112111221111111111111111", "positions_angstrom": [[0.76, 0.581, 5.844], [4.452, 4.374, 8.01], [8.65, 3.185, 6.733], [4.918, 3.982, 11.56], [9.816, 4.778, 10.505], [4.683, 7.5, 6.543], [5.706, 1.906, 5.936], [0.191, 9.733, 6.551], [2.17, 0.05, 5.191], [8.631, 1.666, 6.144], [6.266, 6.22, 10.404], [4.741, 6.784, 10.237], [9.533, 9.768, 7.693], [2.352, 6.349, 14.743], [4.379, 6.017, 5.93], [1.096, 9.828, 11.556], [1.183, 1.844, 6.769], [10.437, 1.454, 10.748], [9.711, 6.296, 10.886], [4.994, 0.507, 16.794], [5.341, 3.475, 5.672], [3.69, 1.438, 9.524], [9.222, 7.879, 14.718], [3.704, 10.429, 7.446], [3.813, 7.754, 7.899], [0.192, 2.81, 13.004], [8.704, 4.049, 14.26], [9.352, 4.511, 7.337], [2.787, 3.875, 6.033], [1.84, 7.732, 14.179], [4.206, 8.718, 5.553], [9.008, 3.161, 12.978], [10.374, 9.948, 9.063], [9.262, 9.157, 15.771], [8.302, 1.724, 13.121], [5.736, 10.376, 9.401], [7.197, 1.58, 5.394], [6.909, 6.977, 11.627], [3.175, 4.409, 9.079], [6.145, 4.586, 10.628], [8.646, 0.603, 7.386], [3.624, 4.076, 10.575], [1.56, 3.396, 6.98], [2.054, 3.38, 8.526], [3.461, 7.209, 9.354], [4.834, 4.692, 12.96], [2.574, 9.17, 11.534], [0.853, 2.606, 11.5], [2.705, 8.382, 10.155], [7.62, 7.162, 7.692], [9.89, 1.242, 5.151], [4.726, 0.668, 8.476], [3.706, 1.4, 11.13], [0.777, 4.055, 10.826], [8.622, 8.436, 7.689], [10.33, 10.304, 10.634], [7.125, 6.629, 9.111], [2.329, 2.016, 11.765], [4.998, 2.281, 11.677], [9.582, 4.357, 8.933], [0.354, 4.46, 6.702], [3.694, 10.352, 11.72], [4.675, 0.869, 5.217], [4.265, 4.461, 6.386], [8.998, 9.705, 11.243], [3.661, 10.243, 5.821], [2.533, 5.905, 9.123], [8.454, 5.859, 7.108], [0.21, 7.801, 13.945], [5.608, 1.663, 7.553], [8.817, 3.805, 11.466], [6.298, 7.531, 6.805], [2.084, 1.77, 19.167], [6.078, 2.254, 23.61], [5.771, 7.508, 18.715], [4.64, 2.253, 22.084], [0.316, 1.772, 18.063], [9.896, 5.748, 22.08], [5.753, 11.002, 21.797], [8.523, 5.747, 23.548], [3.227, 7.508, 21.605], [9.89, 2.252, 22.081], [2.083, 9.036, 15.157], [4.638, 9.254, 22.09], [3.225, 11.006, 21.602], [7.226, 11.001, 23.182], [8.485, 3.992, 21.597], [0.681, 7.348, 19.474], [7.228, 7.5, 23.182], [7.229, 3.997, 23.18], [9.004, 6.494, 15.518], [8.37, 7.424, 17.892], [3.267, 9.258, 23.562], [8.982, 4.106, 19.3], [4.668, 5.58, 20.036], [8.478, 7.502, 21.598], [3.844, 7.411, 19.403], [3.774, 0.621, 19.416], [0.826, 9.253, 23.609], [6.217, 4.257, 17.052], [1.976, 7.502, 23.187], [5.6, 4.075, 18.919], [5.762, 4.001, 21.789], [5.664, 0.815, 18.326], [9.553, 2.123, 19.898], [2.453, 3.909, 19.509], [0.512, 4.0, 21.789], [6.084, 5.749, 23.61], [7.698, 0.94, 19.519], [0.648, 10.311, 17.626], [9.768, 5.888, 20.006], [1.978, 4.0, 23.183], [3.678, 4.05, 18.046], [2.187, 8.711, 19.298], [0.505, 7.502, 21.796], [8.802, 0.824, 17.851], [0.503, 11.003, 21.796], [7.604, 5.816, 16.834], [1.974, 11.004, 23.186], [8.519, 9.252, 23.552], [7.291, 5.428, 19.157], [2.115, 8.958, 17.16], [3.269, 2.253, 23.558], [3.234, 3.999, 21.601], [7.477, 7.481, 19.651], [5.754, 7.503, 21.799], [0.832, 5.75, 23.609], [9.89, 9.253, 22.082], [4.645, 5.75, 22.085], [0.6, 3.816, 18.678], [7.175, 2.862, 19.362], [4.531, 9.32, 20.059], [8.475, 11.003, 21.595], [0.467, 7.728, 17.542], [0.341, 2.18, 16.189], [6.079, 9.252, 23.612], [2.154, 5.978, 19.577], [7.588, 9.466, 19.206], [0.826, 2.256, 23.611], [4.493, 2.441, 20.011], [9.349, 9.274, 17.797], [5.659, 9.73, 16.091], [3.272, 5.751, 23.554], [8.519, 2.247, 23.555], [5.59, 7.742, 13.516], [2.673, 8.159, 12.802], [8.696, 7.744, 11.703], [4.232, 4.442, 15.411], [4.976, 1.818, 15.903], [5.404, 8.028, 16.885], [9.933, 8.917, 19.888], [0.359, 4.695, 15.544], [7.424, 1.355, 10.514], [3.559, 7.576, 17.398], [8.87, 4.232, 17.332], [8.183, 8.191, 13.575], [6.124, 6.633, 15.794], [7.553, 2.201, 15.723], [3.479, 10.559, 17.423], [0.165, 0.394, 14.247]]}, "run_times": ["melt and quench of 2 cells with the learned potential PET-MAD, 64 runs (160 atoms): 1,938 to 5,224 s each on 4 vCPUs (AMD EPYC, Intel Xeon).", "r²SCAN relaxation, 127 runs (160 atoms): 118 to 1,087 s each on 16 vCPUs (AMD EPYC, Intel Xeon).", "HSE06 single point, 4 runs (160 atoms): 480 to 941 s each on 16 vCPUs (AMD EPYC, Intel Xeon)."]}